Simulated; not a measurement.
{"formula": "MgAl2H8", "space_group": "P-3m1", "property": "electric field gradients and quadrupole couplings", "method": {"name": "r²SCAN+rVV10", "program": "dft", "known_error": "In our tests on 74 crystals, 83 quadrupole couplings of various elements lay typically 10% from the measured ones, and within 25% four times in five, though small ones can be far off."}, "notes": ["The gradients are for atoms at rest. Vzz is the tensor's principal value of largest size. A coupling is the size of eQVzz/h, for the isotope's tabulated quadrupole moment Q (Stone, IAEA, INDC(NDS)-0833, 2021). A site's number counts its element's sites in the structure's order.", "Our tests had no ²H.", "The remaining notes are on the crystal's structure and ground state.", "The gap in r²SCAN+rVV10 is typically 20 to 30% too narrow, by our tests."], "structure": {"cell": {"a": 5.203, "c": 5.719}, "sites": [["Mg", "1a", 0, 0, 0], ["Al", "2d", "1/3", "2/3", 0.3024], ["H", "2d", "1/3", "2/3", 0.582], ["H", "6i", 0.1675, 0.8325, 0.1959]], "relaxed_in": "r²SCAN+rVV10", "starting_structure": "a calculated one from the Materials Project"}, "values": {"sites": {"Mg": {"Vzz_1e21_V_per_m2": -0.101, "asymmetry": 0.0, "isotope": "25Mg", "quadrupole_coupling_size_MHz": 0.486, "highest_NQR_line_MHz": 0.146}, "Al": {"Vzz_1e21_V_per_m2": -2.43, "asymmetry": 0.0, "Vzz_axis": "along c (towards a neighbouring H)", "isotope": "27Al", "quadrupole_coupling_size_MHz": 8.6, "highest_NQR_line_MHz": 2.58}, "H1": {"Vzz_1e21_V_per_m2": 0.97, "asymmetry": 0.0, "isotope": "2H", "quadrupole_coupling_size_MHz": 0.067, "highest_NQR_line_MHz": 0.05}, "H2": {"Vzz_1e21_V_per_m2": 1.49, "asymmetry": 0.01, "isotope": "2H", "quadrupole_coupling_size_MHz": 0.103, "highest_NQR_line_MHz": 0.078}}}, "ground_state": {"method": "r²SCAN+rVV10", "program": "dft", "energy_above_hull_meV_per_atom": 56, "magnetic_order": "none"}, "notes_on_the_results": {"notes": ["By Löwdin's projections, Al's p orbital along the axis of Vzz holds 0.64 electrons, and the two across it 0.52 each on average. These counts move charge from anions to cations, so they compare only between sites with like neighbours, and to about 0.03 electron. In our tests an imbalance of under 0.2 electron followed the gradient poorly."]}, "run_times": {"this_property": ["r²SCAN+rVV10 single point with electric field gradients (11 atoms, 336 k-points): 7 s on 4 vCPUs (AMD EPYC).", "r²SCAN+rVV10 single point (11 atoms, 336 k-points): 6 s on 4 vCPUs (AMD EPYC).", "Together these used 52 vCPU-seconds."]}}